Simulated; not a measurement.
{"material": "amorphous Ta₂O₅", "defect": "In in place of Ta", "method": "These results are calculated by density functional theory, in the hybrid HSE06 unless a key names another functional. The film is modelled by 6 periodic cells, with no surface, which were chosen from 8 for a low energy and a wide gap. First the learned potential PET-MAD-S 1.6 quenched them from the melt at about 70 K/ps, with springs to keep hot anions from pairing. r²SCAN then aged each by keeping whichever of over 100 local disturbances lowered it, and r²SCAN+rVV10 relaxed it to zero stress. Plain r²SCAN then relaxed its atoms once more. Each site is a random Ta atom of a cell. The film only relaxes about the defect, and isn't melted or annealed with it, so an impurity that was there during growth may be bonded otherwise. Our plane-wave PAW DFT code relaxed each charge at fixed volume and spin, first in r²SCAN (500 eV) from distorted starts and from the neighbouring charges' structures, and then in HSE06 (450 eV) from the best of those, at Γ. Spin–orbit coupling and zero-point motion are left out. Charged cells have Kumagai and Oba's correction, and vertical levels that of Gake et al., both in our own code, with the film's dielectric constants from perturbation theory in r²SCAN, at Γ in one to three of its cells.", "known_error": "In our tests, mostly on vacancies, H and main-group guests in oxides and nitrides, a site's thermodynamic level in HSE06 moved by 0.05 eV in VASP at the same structures (root mean square), by 0.2 in a cell four times as large, and by 0.2 with 60% more starts, which moved a mean of six sites by 0.1. Most hardly moved, and a few by 1 eV or more. Those starts moved HSE06's vertical levels by 0.4 eV, and formation energies in both HSE06 and r²SCAN by 0.2, apart from two sites in Si₃N₄. Where we compared them, HSE06's gaps of such cells lay from about 1.5 eV under measured ones (SiO₂ and AlN) to about 1 over (Nb₂O₅), so whether a level near an edge is in a real film's gap isn't settled.", "check_against_measurements": "In HSE06, eleven vertical levels in amorphous oxides were 0.9 eV from measured absorption, photoemission and detrapping energies (root mean square), which misses our bar of 0.6, though an absorption also has the attraction that these leave out. The error in a change was 1.2 eV, against 2.1 for predicting none. HSE06's thermodynamic levels in two silicate glasses failed against redox potentials in melts: under 80% of pairs were in order, and changes were worse than predicting none. A melt compensates each charge and these cells don't, and the errors follow the defect's charge, by about 1 eV for each unit.", "definitions": "A level is the Fermi level at which two relaxed charges are equal in energy, whatever barrier lies between them. A vertical level keeps the atoms of its first charge, and has no attraction between electron and hole. Each method's edges are its own highest filled and lowest empty levels of the same cell with nothing added. They can be tail states, and they and the film's own traps can lie on the miscoordinated atoms that a fast quench leaves. U is the level at which a charge gains an electron less that at which it loses one. It is given only at sites where every carrier is on or beside the defect, and the spin on the In changes in both steps with no bond between anions made or broken, so its mean needn't be the difference of the mean levels. A carrier counts as spread if under about half of it lies in a sphere of 15 atoms' volume. So small a cell can't hold a shallow, hydrogen-like state. A state with no unpaired electron is spin-restricted. Each method has its own state of each charge, which is the lowest that it found, except that one with a spread carrier has to be 0.7 eV lower to count, and one with a carrier trapped elsewhere 0.5 eV. Charges that weren't tried can be lower, as the film itself can trap further carriers. A bond is any contact within 0.45 Å of the covalent radii's sum that no third atom bridges at over 80°. Formation energies have the Fermi level at the method's own valence edge, and exchange atoms with tetragonal In and bcc Ta. They leave out what the glass itself gained, where undoing the defect shows a gain. If the In held all the change, its formal valence would be the charge plus 5. An atom's spin or share is that in its Voronoi cell.", "charges_tried": ["0", "−1", "−2", "−3", "−4"], "site": "6 of 6", "place_angstrom": [5.14, 0.19, 4.53], "bonds_of_the_Ta_that_was_there_in_r2scan": "O at 1.87, O at 1.90, O at 1.98, O at 2.02, O at 2.04, O at 2.14 Å", "the_host_cells_atoms_by_number_of_bonds_in_r2scan": {"O": {"2": 54, "3": 21}, "Ta": {"4": 1, "5": 9, "6": 18, "7": 2}}, "structure_before_relaxing_made_from_the_r2scan_host": {"lattice_angstrom": [[11.771, -0.259, -0.158], [-0.258, 11.714, 0.072], [-0.147, 0.063, 10.835]], "positions_angstrom": {"O1": [6.88, 5.65, 2.78], "O2": [3.8, 0.93, 8.19], "O3": [10.75, 1.14, 3.87], "O4": [6.19, 8.53, 7.12], "O5": [8.62, 11.17, 3.33], "O6": [0.07, 5.25, 7.31], "O7": [11.25, 5.93, 4.68], "O8": [5.7, 2.17, 9.89], "O9": [7.59, 6.25, 7.73], "O10": [4.79, 5.9, 7.98], "O11": [0.36, 3.97, 9.86], "O12": [8.88, 4.71, 0.42], "O13": [8.34, 9.63, 6.53], "O14": [4.68, 4.22, 3.54], "O15": [10.03, 8.7, 3.91], "O16": [6.92, 3.32, 1.42], "O17": [3.72, 3.0, 0.75], "O18": [0.02, 7.33, 10.18], "O19": [7.99, 8.76, 2.0], "O20": [2.47, 4.02, 6.28], "O21": [2.38, 10.32, 9.46], "O22": [5.54, 10.63, 3.24], "O23": [1.29, 1.76, 7.26], "O24": [2.24, 11.01, 6.67], "O25": [1.93, 5.25, 3.95], "O26": [4.18, 1.75, 5.39], "O27": [5.2, 10.63, 8.81], "O28": [0.22, 9.36, 5.98], "O29": [8.71, 3.28, 3.51], "O30": [5.91, 9.42, 0.52], "O31": [2.63, 3.12, 8.89], "O32": [11.24, 0.87, 9.79], "O33": [4.19, 6.58, 5.5], "O34": [7.0, 7.18, 4.82], "O35": [10.67, 11.43, 1.7], "O36": [6.95, 1.12, 4.34], "O37": [3.32, 9.97, 1.47], "O38": [2.08, 2.46, 3.25], "O39": [4.24, 0.28, 0.14], "O40": [1.94, 1.11, 10.06], "O41": [7.75, 3.27, 7.35], "O42": [1.88, 0.48, 1.67], "O43": [-0.07, 3.37, 5.35], "O44": [5.27, 11.01, 6.23], "O45": [9.28, 1.61, 5.73], "O46": [8.77, 1.92, 9.84], "O47": [9.37, 9.86, 0.3], "O48": [9.12, 7.62, 10.1], "O49": [10.74, 8.2, 1.55], "O50": [4.25, 6.86, 3.08], "O51": [7.81, 0.35, 7.66], "O52": [9.7, 5.87, 2.59], "O53": [6.9, 6.97, 10.6], "O54": [10.74, 9.3, 8.57], "O55": [1.86, 6.74, 6.01], "O56": [1.03, 7.52, 3.08], "O57": [8.87, 1.57, 1.63], "O58": [0.51, 10.06, 0.28], "O59": [6.21, 4.84, 5.71], "O60": [0.43, 10.75, 3.52], "O61": [9.99, 5.4, 8.98], "O62": [2.64, 8.86, 4.65], "O63": [4.86, 3.24, 7.58], "O64": [4.79, 1.31, 2.74], "O65": [1.16, 0.84, 4.98], "O66": [9.68, 7.58, 6.49], "O67": [11.65, 2.16, 1.5], "O68": [6.76, 0.35, 0.83], "O69": [10.55, 11.29, 6.5], "O70": [6.91, 4.48, 9.39], "O71": [3.49, 8.67, 7.61], "O72": [2.02, 6.32, 8.67], "O73": [3.15, 11.3, 4.21], "O74": [10.78, 2.15, 7.67], "O75": [7.52, 9.66, 9.23], "Ta76": [7.51, 8.73, 10.9], "Ta77": [8.28, 4.61, 2.24], "Ta78": [7.33, 2.0, 0.21], "Ta79": [5.55, 5.86, 4.2], "Ta80": [9.51, 9.79, 2.37], "Ta81": [8.82, 1.89, 7.7], "Ta82": [6.67, 10.31, 7.66], "Ta83": [0.74, 2.27, 9.05], "Ta84": [7.74, 7.66, 6.42], "Ta85": [3.79, 2.84, 2.63], "Ta86": [1.61, 10.39, 4.97], "Ta87": [8.26, 5.8, 9.72], "Ta88": [2.67, 7.04, 4.08], "Ta89": [10.46, 1.18, 0.57], "Ta90": [0.7, 1.01, 3.05], "Ta91": [11.39, 1.3, 5.82], "Ta92": [3.27, 2.45, 6.86], "Ta93": [0.82, 4.99, 5.5], "Ta94": [3.26, 6.86, 7.36], "Ta95": [0.15, 5.69, 9.08], "Ta96": [8.71, 1.35, 3.82], "Ta97": [3.45, 10.6, 8.03], "Ta98": [10.39, 9.36, 6.75], "Ta99": [3.81, 2.0, 9.96], "Ta100": [5.1, 10.8, 1.44], "Ta101": [10.8, 8.6, 10.43], "Ta102": [10.94, 7.14, 3.25], "Ta103": [6.14, 4.61, 7.6], "Ta104": [2.13, 10.98, 0.42], "In105": [5.14, 0.19, 4.53]}}, "gap_in_hse06_ev": 4.88, "gap_in_r2scan_ev": 3.79, "levels": [{"charges": "0/−1", "above_valence_edge_in_hse06_ev": 2.69, "below_conduction_edge_in_hse06_ev": 2.18, "above_valence_edge_in_r2scan_ev": 2.18, "notes_on_hse06": ["Here a carrier lies mainly on the film's atoms beyond the defect's first neighbours at charge 0 and −1, in a trap that the film has anyway or that the defect made."]}, {"charges": "−1/−2", "above_valence_edge_in_hse06_ev": 1.62, "below_conduction_edge_in_hse06_ev": 3.26, "above_valence_edge_in_r2scan_ev": 0.5, "notes_on_hse06": ["Here a carrier lies mainly on the film's atoms beyond the defect's first neighbours at charge −1, in a trap that the film has anyway or that the defect made."]}, {"charges": "−2/−3", "above_valence_edge_in_hse06_ev": 4.62, "below_conduction_edge_in_hse06_ev": 0.26, "above_valence_edge_in_r2scan_ev": 3.74}, {"charges": "−3/−4", "above_valence_edge_in_hse06_ev": 4.33, "below_conduction_edge_in_hse06_ev": 0.55, "above_valence_edge_in_r2scan_ev": 3.54}, {"charges": "0/−2", "above_valence_edge_in_hse06_ev": 2.16, "below_conduction_edge_in_hse06_ev": 2.72, "above_valence_edge_in_r2scan_ev": 1.34, "notes_on_hse06": ["Here a carrier lies mainly on the film's atoms beyond the defect's first neighbours at charge 0, in a trap that the film has anyway or that the defect made."]}, {"charges": "−2/−4", "above_valence_edge_in_hse06_ev": 4.47, "below_conduction_edge_in_hse06_ev": 0.4, "above_valence_edge_in_r2scan_ev": 3.64}], "vertical_levels": [{"from_charge": "−3", "to_charge": "−2", "above_valence_edge_in_hse06_ev": 2.67, "below_conduction_edge_in_hse06_ev": 2.21}, {"from_charge": "−3", "to_charge": "−4", "above_valence_edge_in_hse06_ev": 5.31, "below_conduction_edge_in_hse06_ev": -0.44, "notes_on_hse06": ["Here it lies within the conduction band."]}, {"from_charge": "−4", "to_charge": "−3", "above_valence_edge_in_hse06_ev": 3.13, "below_conduction_edge_in_hse06_ev": 1.75}], "u_by_charge_in_hse06_ev": {"−3": -0.3}, "states_in_hse06": [{"charge": "0", "unpaired_electrons": 0, "carriers": "some trapped elsewhere in the film", "lowest_of_the_charges_tried_at_fermi_levels": "below 2.16 eV", "formation_energy_in_r2scan_ev": 6.5, "bonds_of_the_added_In": "O at 2.05, O at 2.06, O at 2.06, O at 2.10, O at 2.44 Å", "new_bonds_between_anions": ["O42–O73 at 1.42 Å"], "trapped_pairs": [{"what": "two holes, in a new bond", "mainly_on": [{"atom": "O42", "from_the_added_atom_angstrom": 4.3, "bonds": "O at 1.42, Ta at 2.02, Ta at 2.21 Å"}, {"atom": "O73", "from_the_added_atom_angstrom": 3.1, "bonds": "O at 1.42, Ta at 2.08, Ta at 2.24 Å"}]}], "other_minima": [{"uncorrected_energy_over_this_in_hse06_ev": 0.76, "unpaired_electrons": 0, "carriers": "on or beside the defect"}], "unpaired_electrons_tried_in_either_method": [0, 2], "starts": {"HSE06": 5, "r²SCAN": 16}, "largest_force_ev_per_angstrom": 0.022, "relaxed_positions_of_atoms_that_moved_over_0.15_angstrom": {"O1": [7.09, 5.64, 2.99], "O2": [3.8, 0.99, 7.56], "O3": [10.91, 1.26, 3.98], "O4": [6.28, 8.42, 7.35], "O5": [8.96, 11.08, 3.47], "O6": [-0.23, 5.64, 7.19], "O7": [11.29, 5.7, 4.39], "O8": [5.5, 2.49, 10.34], "O9": [7.76, 6.33, 8.0], "O10": [4.7, 6.06, 7.93], "O11": [0.59, 4.03, 9.51], "O12": [8.53, 4.22, 0.33], "O14": [4.88, 4.44, 3.98], "O15": [10.23, 8.34, 3.79], "O16": [6.89, 3.12, 1.85], "O17": [3.6, 3.34, 1.44], "O18": [0.17, 7.3, 10.24], "O19": [8.4, 8.77, 2.06], "O20": [2.28, 4.54, 6.89], "O21": [2.36, 10.75, 8.95], "O22": [5.09, 10.57, 2.97], "O23": [1.18, 1.88, 7.58], "O24": [3.04, 10.96, 5.68], "O25": [2.18, 4.99, 4.13], "O26": [3.1, 2.62, 5.32], "O28": [0.34, 9.45, 6.14], "O29": [9.0, 3.26, 3.45], "O30": [6.09, 9.26, 0.62], "O31": [3.16, 3.25, 9.17], "O32": [11.01, 0.25, 9.41], "O33": [4.16, 6.73, 5.4], "O34": [6.84, 7.74, 4.66], "O35": [10.9, 11.74, 1.76], "O36": [7.19, 1.01, 4.22], "O37": [3.41, 9.78, 0.68], "O38": [1.68, 2.45, 3.01], "O39": [4.12, 0.47, 0.35], "O40": [1.82, 1.34, 10.35], "O42": [1.91, -0.15, 1.9], "O43": [0.09, 3.34, 5.61], "O44": [5.43, 10.87, 6.4], "O46": [8.54, 1.66, 9.8], "O47": [9.52, 10.22, 0.47], "O48": [9.23, 7.71, 10.2], "O49": [11.05, 8.31, 1.46], "O52": [9.78, 5.75, 2.08], "O53": [7.15, 6.92, 10.96], "O54": [10.7, 9.12, 8.48], "O55": [1.78, 6.89, 5.78], "O56": [1.13, 6.99, 2.73], "O57": [8.87, 1.36, 1.58], "O58": [0.57, 10.17, -0.04], "O59": [6.66, 5.69, 5.93], "O60": [-0.02, 10.53, 3.63], "O61": [10.05, 5.39, 9.31], "O62": [2.37, 8.81, 4.12], "O63": [4.95, 3.49, 7.16], "O64": [4.56, 1.66, 3.45], "O65": [1.08, 0.57, 5.18], "O66": [9.57, 7.58, 6.29], "O67": [11.23, 2.13, 0.07], "O70": [6.7, 4.68, 9.41], "O71": [3.36, 8.8, 7.36], "O72": [1.88, 6.6, 8.54], "O73": [2.28, 11.52, 3.24], "O74": [10.58, 2.15, 7.8], "O75": [7.62, 9.8, 9.45], "Ta76": [7.72, 8.76, 11.12], "Ta78": [7.29, 2.07, 0.37], "Ta79": [5.65, 6.22, 4.17], "Ta80": [9.99, 9.86, 2.49], "Ta81": [8.66, 1.9, 7.58], "Ta82": [6.76, 10.23, 7.85], "Ta83": [0.31, 2.11, 9.35], "Ta84": [7.63, 7.56, 6.36], "Ta85": [3.54, 3.15, 3.51], "Ta86": [1.46, 10.23, 4.87], "Ta88": [2.65, 6.91, 3.91], "Ta89": [10.14, 0.63, 0.14], "Ta90": [0.76, 0.88, 3.2], "Ta91": [11.4, 1.27, 5.98], "Ta92": [3.18, 2.8, 7.19], "Ta93": [0.83, 5.03, 5.65], "Ta94": [3.16, 6.97, 7.22], "Ta96": [8.87, 1.3, 3.69], "Ta97": [3.73, 10.81, 7.55], "Ta99": [3.65, 2.42, 10.74], "Ta100": [5.07, 10.69, 1.19], "Ta101": [10.97, 8.53, 10.38], "Ta102": [11.02, 6.85, 2.95], "Ta103": [6.14, 4.86, 7.64], "Ta104": [2.22, 11.0, -0.09], "In105": [5.32, 0.09, 4.53]}}, {"charge": "−1", "unpaired_electrons": 1, "carriers": "some trapped elsewhere in the film", "formation_energy_in_r2scan_ev": 8.68, "correction_included_in_hse06_ev": 0.14, "bonds_of_the_added_In": "O at 2.04, O at 2.05, O at 2.05, O at 2.08 Å", "atoms_with_most_spin": [{"atom": "O73", "spin": 0.72, "from_the_added_atom_angstrom": 3.0, "bonds": "Ta at 2.02, Ta at 2.10 Å"}, {"atom": "O42", "spin": 0.22, "from_the_added_atom_angstrom": 4.7, "bonds": "Ta at 1.91, Ta at 1.94 Å"}], "other_minima": [{"uncorrected_energy_over_this_in_hse06_ev": 0.31, "unpaired_electrons": 1}, {"uncorrected_energy_over_this_in_hse06_ev": 0.5, "unpaired_electrons": 1, "carriers": "on or beside the defect"}], "unpaired_electrons_tried_in_either_method": [1], "starts": {"HSE06": 4, "r²SCAN": 15}, "largest_force_ev_per_angstrom": 0.038, "relaxed_positions_of_atoms_that_moved_over_0.15_angstrom": {"O1": [7.09, 5.63, 3.01], "O2": [3.84, 1.03, 7.64], "O3": [10.95, 1.25, 3.96], "O4": [6.25, 8.43, 7.36], "O5": [8.97, 11.06, 3.48], "O6": [-0.23, 5.65, 7.2], "O7": [11.29, 5.71, 4.41], "O8": [5.57, 2.49, 10.32], "O9": [7.75, 6.34, 8.01], "O10": [4.72, 6.04, 7.95], "O11": [0.62, 4.03, 9.52], "O12": [8.53, 4.21, 0.33], "O14": [4.86, 4.45, 3.98], "O15": [10.2, 8.33, 3.79], "O16": [6.92, 3.09, 1.86], "O17": [3.63, 3.29, 1.43], "O19": [8.37, 8.8, 2.03], "O20": [2.29, 4.55, 6.88], "O21": [2.31, 10.82, 9.02], "O22": [5.14, 10.62, 2.97], "O23": [1.21, 1.92, 7.55], "O24": [2.83, 10.84, 5.97], "O25": [2.18, 5.01, 4.14], "O26": [3.13, 2.61, 5.34], "O29": [9.04, 3.27, 3.44], "O30": [6.07, 9.26, 0.6], "O31": [3.27, 3.36, 9.16], "O32": [11.09, 0.22, 9.43], "O33": [4.16, 6.73, 5.42], "O34": [6.81, 7.75, 4.66], "O35": [10.86, 11.71, 1.78], "O36": [7.26, 1.03, 4.22], "O37": [3.39, 9.83, 0.79], "O38": [1.69, 2.47, 3.09], "O39": [4.2, 0.48, 0.28], "O40": [1.92, 1.43, 10.21], "O42": [1.81, 0.17, 1.6], "O43": [0.08, 3.36, 5.61], "O44": [5.36, 10.9, 6.42], "O46": [8.59, 1.63, 9.81], "O47": [9.55, 10.18, 0.43], "O49": [11.01, 8.28, 1.46], "O52": [9.78, 5.75, 2.09], "O53": [7.12, 6.91, 10.96], "O54": [10.63, 9.13, 8.51], "O55": [1.78, 6.91, 5.81], "O56": [1.13, 7.04, 2.77], "O57": [8.92, 1.37, 1.58], "O58": [0.63, 10.04, -0.06], "O59": [6.67, 5.7, 5.92], "O60": [0.01, 10.49, 3.57], "O61": [10.03, 5.35, 9.3], "O62": [2.43, 8.83, 4.16], "O63": [5.0, 3.48, 7.1], "O64": [4.61, 1.67, 3.47], "O65": [1.03, 0.52, 5.22], "O66": [9.52, 7.6, 6.3], "O67": [11.28, 2.1, 0.09], "O69": [10.44, 11.28, 6.61], "O70": [6.71, 4.67, 9.41], "O72": [1.89, 6.56, 8.57], "O73": [2.33, 11.59, 3.64], "O74": [10.6, 2.14, 7.82], "O75": [7.62, 9.79, 9.42], "Ta76": [7.7, 8.74, 11.09], "Ta78": [7.33, 2.07, 0.37], "Ta79": [5.65, 6.22, 4.18], "Ta80": [9.99, 9.86, 2.47], "Ta81": [8.69, 1.89, 7.55], "Ta82": [6.71, 10.25, 7.84], "Ta83": [0.34, 2.11, 9.33], "Ta84": [7.6, 7.58, 6.36], "Ta85": [3.55, 3.13, 3.52], "Ta86": [1.43, 10.19, 4.92], "Ta88": [2.66, 6.93, 3.94], "Ta89": [10.18, 0.61, 0.14], "Ta90": [0.85, 0.83, 3.16], "Ta92": [3.21, 2.81, 7.2], "Ta93": [0.84, 5.03, 5.66], "Ta94": [3.17, 6.96, 7.26], "Ta96": [8.94, 1.3, 3.66], "Ta97": [3.65, 10.82, 7.71], "Ta98": [10.24, 9.36, 6.76], "Ta99": [3.7, 2.43, 10.69], "Ta100": [5.09, 10.71, 1.18], "Ta101": [10.95, 8.52, 10.38], "Ta102": [11.01, 6.86, 2.97], "Ta103": [6.16, 4.85, 7.63], "Ta104": [2.18, 11.06, 0.07], "In105": [5.42, 0.12, 4.54]}}, {"charge": "−2", "unpaired_electrons": 0, "lowest_of_the_charges_tried_at_fermi_levels": "above 2.16 eV and below 4.47 eV", "formation_energy_in_r2scan_ev": 9.18, "correction_included_in_hse06_ev": 0.33, "bonds_of_the_added_In": "O at 2.03, O at 2.05, O at 2.05, O at 2.07 Å", "unpaired_electrons_tried_in_either_method": [0], "starts": {"HSE06": 2, "r²SCAN": 12}, "largest_force_ev_per_angstrom": 0.017, "relaxed_positions_of_atoms_that_moved_over_0.15_angstrom": {"O1": [7.09, 5.61, 3.02], "O2": [3.83, 1.04, 7.72], "O3": [10.97, 1.2, 3.95], "O4": [6.25, 8.43, 7.36], "O5": [8.92, 11.03, 3.5], "O6": [-0.22, 5.66, 7.23], "O7": [11.28, 5.71, 4.44], "O8": [5.59, 2.46, 10.31], "O9": [7.75, 6.34, 8.01], "O11": [0.64, 4.05, 9.56], "O12": [8.55, 4.23, 0.34], "O14": [4.86, 4.42, 3.99], "O15": [10.13, 8.31, 3.79], "O16": [6.92, 3.08, 1.85], "O17": [3.63, 3.27, 1.44], "O19": [8.31, 8.81, 2.02], "O20": [2.29, 4.53, 6.9], "O21": [2.27, 10.81, 9.06], "O22": [5.17, 10.57, 3.02], "O23": [1.2, 1.97, 7.54], "O24": [2.81, 10.78, 6.09], "O25": [2.17, 5.0, 4.17], "O26": [3.18, 2.58, 5.38], "O28": [0.15, 9.47, 6.06], "O29": [9.06, 3.25, 3.43], "O30": [6.01, 9.26, 0.59], "O31": [3.35, 3.45, 9.17], "O32": [11.17, 0.21, 9.46], "O34": [6.82, 7.73, 4.66], "O35": [10.78, 11.65, 1.79], "O36": [7.26, 1.05, 4.22], "O37": [3.28, 9.91, 0.93], "O38": [1.71, 2.44, 3.18], "O39": [4.18, 0.49, 0.3], "O40": [2.0, 1.49, 10.06], "O42": [1.6, 0.48, 1.35], "O43": [0.04, 3.37, 5.62], "O44": [5.34, 10.92, 6.44], "O46": [8.58, 1.57, 9.84], "O47": [9.57, 10.12, 0.39], "O49": [10.97, 8.24, 1.47], "O52": [9.79, 5.73, 2.12], "O53": [7.08, 6.91, 10.96], "O54": [10.66, 9.15, 8.52], "O55": [1.79, 6.9, 5.85], "O56": [1.12, 7.06, 2.82], "O57": [8.92, 1.35, 1.59], "O58": [0.65, 9.99, 0.04], "O59": [6.68, 5.68, 5.93], "O60": [-0.06, 10.48, 3.58], "O61": [10.03, 5.34, 9.31], "O62": [2.5, 8.8, 4.22], "O63": [5.02, 3.47, 7.1], "O64": [4.58, 1.61, 3.46], "O65": [1.01, 0.5, 5.29], "O66": [9.52, 7.61, 6.34], "O67": [11.27, 2.11, 0.08], "O69": [10.38, 11.32, 6.67], "O70": [6.71, 4.67, 9.43], "O72": [1.9, 6.55, 8.61], "O73": [2.23, 11.46, 3.59], "O74": [10.59, 2.15, 7.85], "O75": [7.6, 9.78, 9.42], "Ta76": [7.65, 8.73, 11.08], "Ta77": [8.3, 4.45, 2.25], "Ta78": [7.33, 2.0, 0.39], "Ta79": [5.64, 6.18, 4.2], "Ta80": [9.96, 9.84, 2.48], "Ta81": [8.71, 1.88, 7.51], "Ta82": [6.71, 10.24, 7.83], "Ta83": [0.35, 2.14, 9.32], "Ta84": [7.61, 7.58, 6.37], "Ta85": [3.54, 3.08, 3.54], "Ta86": [1.52, 10.25, 4.87], "Ta88": [2.66, 6.92, 3.97], "Ta89": [10.2, 0.6, 0.12], "Ta90": [0.89, 0.75, 3.1], "Ta92": [3.23, 2.82, 7.23], "Ta93": [0.83, 5.03, 5.68], "Ta96": [8.96, 1.27, 3.65], "Ta97": [3.64, 10.83, 7.79], "Ta99": [3.73, 2.45, 10.68], "Ta100": [5.03, 10.7, 1.24], "Ta102": [10.99, 6.86, 2.99], "Ta103": [6.18, 4.84, 7.64], "Ta104": [2.13, 11.13, 0.1], "In105": [5.45, 0.12, 4.56]}}, {"charge": "−3", "unpaired_electrons": 1, "carriers": "on or beside the defect", "formation_energy_in_r2scan_ev": 12.92, "correction_included_in_hse06_ev": 0.74, "bonds_of_the_added_In": "O at 2.08, O at 2.11, O at 2.16 Å", "atoms_with_most_spin": [{"atom": "In105", "spin": 0.59}], "unpaired_electrons_tried_in_either_method": [1], "starts": {"HSE06": 1, "r²SCAN": 18}, "largest_force_ev_per_angstrom": 0.025, "relaxed_positions_of_atoms_that_moved_over_0.15_angstrom": {"O1": [7.13, 5.65, 3.13], "O2": [3.8, 0.96, 7.61], "O3": [10.89, 1.24, 3.87], "O4": [6.27, 8.28, 7.59], "O5": [8.85, 11.05, 3.4], "O6": [-0.18, 5.7, 7.25], "O7": [11.26, 5.74, 4.48], "O8": [5.29, 2.85, 10.48], "O9": [7.71, 6.16, 8.1], "O11": [0.59, 4.0, 9.52], "O12": [8.69, 4.17, 0.39], "O13": [8.13, 9.56, 6.64], "O14": [4.8, 4.47, 3.95], "O15": [10.08, 8.32, 3.8], "O16": [6.88, 3.26, 1.75], "O17": [3.22, 3.55, 1.36], "O19": [8.3, 8.74, 2.06], "O20": [2.3, 4.49, 6.83], "O21": [2.26, 10.77, 9.12], "O22": [5.44, 11.02, 2.43], "O23": [1.17, 1.94, 7.47], "O24": [2.43, 10.58, 6.39], "O25": [2.13, 5.07, 4.15], "O26": [3.2, 2.57, 5.27], "O27": [5.12, 10.61, 9.18], "O28": [-0.04, 9.42, 5.96], "O29": [9.02, 3.27, 3.46], "O30": [6.08, 9.2, 0.53], "O31": [3.17, 3.36, 9.05], "O32": [10.97, 0.28, 9.41], "O34": [6.77, 7.71, 4.8], "O35": [10.72, 11.7, 1.71], "O36": [7.13, 1.16, 4.05], "O37": [3.45, 10.02, 0.79], "O38": [1.56, 2.48, 3.22], "O39": [4.11, 0.65, 0.13], "O40": [1.81, 1.45, 10.04], "O41": [7.64, 3.24, 7.17], "O42": [1.66, 0.51, 1.42], "O43": [0.02, 3.39, 5.59], "O44": [5.21, 10.59, 6.65], "O46": [8.59, 1.81, 9.61], "O47": [9.56, 10.0, 0.39], "O49": [10.96, 8.19, 1.47], "O51": [7.61, 0.26, 7.57], "O52": [9.8, 5.74, 2.13], "O53": [7.15, 6.75, 11.01], "O55": [1.82, 6.92, 5.93], "O56": [1.13, 7.16, 2.92], "O57": [8.78, 1.46, 1.47], "O58": [0.62, 10.03, 0.12], "O59": [6.63, 5.59, 5.99], "O60": [-0.09, 10.47, 3.49], "O61": [10.1, 5.29, 9.34], "O62": [2.55, 8.88, 4.3], "O63": [4.98, 3.38, 7.13], "O64": [4.43, 1.84, 3.02], "O65": [0.88, 0.47, 5.25], "O66": [9.46, 7.56, 6.45], "O67": [11.2, 2.18, 0.05], "O68": [6.73, 0.64, 0.14], "O69": [10.31, 11.3, 6.66], "O70": [6.99, 4.23, 9.42], "O71": [3.5, 8.59, 7.75], "O73": [2.22, 11.49, 3.71], "O74": [10.54, 2.15, 7.67], "O75": [7.63, 9.72, 9.47], "Ta76": [7.67, 8.63, 11.1], "Ta78": [7.26, 2.48, 0.07], "Ta79": [5.63, 6.16, 4.24], "Ta80": [9.92, 9.82, 2.43], "Ta81": [8.63, 1.78, 7.49], "Ta82": [6.63, 10.17, 7.93], "Ta83": [0.25, 2.12, 9.21], "Ta84": [7.56, 7.5, 6.48], "Ta85": [3.38, 3.23, 3.39], "Ta86": [1.41, 10.25, 4.9], "Ta87": [8.35, 5.71, 9.87], "Ta89": [10.1, 0.76, 0.13], "Ta90": [0.84, 0.76, 3.08], "Ta92": [3.15, 2.71, 7.12], "Ta93": [0.82, 5.04, 5.68], "Ta96": [8.83, 1.26, 3.54], "Ta97": [3.65, 10.77, 7.81], "Ta98": [10.16, 9.4, 6.78], "Ta99": [3.47, 2.58, 10.69], "Ta100": [5.23, 10.9, 0.66], "Ta102": [10.98, 6.89, 3.02], "Ta104": [2.14, 11.14, 0.1], "In105": [5.18, 0.23, 4.15]}}, {"charge": "−4", "unpaired_electrons": 0, "carriers": "on or beside the defect", "lowest_of_the_charges_tried_at_fermi_levels": "above 4.47 eV", "formation_energy_in_r2scan_ev": 16.45, "correction_included_in_hse06_ev": 1.26, "bonds_of_the_added_In": "O at 2.28, O at 2.34, O at 2.35 Å", "unpaired_electrons_tried_in_either_method": [0, 2], "starts": {"HSE06": 1, "r²SCAN": 29}, "largest_force_ev_per_angstrom": 0.018, "relaxed_positions_of_atoms_that_moved_over_0.15_angstrom": {"O1": [7.19, 5.63, 3.17], "O2": [3.83, 0.93, 7.51], "O3": [10.91, 1.3, 3.98], "O4": [6.37, 8.22, 7.72], "O5": [8.8, 10.95, 3.49], "O6": [-0.13, 5.73, 7.24], "O7": [11.25, 5.77, 4.46], "O8": [5.29, 2.91, 10.51], "O9": [7.74, 6.08, 8.07], "O11": [0.64, 4.03, 9.56], "O12": [8.79, 4.13, 0.35], "O13": [8.15, 9.53, 6.68], "O14": [4.82, 4.46, 3.91], "O15": [9.97, 8.34, 3.73], "O16": [6.93, 3.29, 1.68], "O17": [3.19, 3.64, 1.3], "O19": [8.29, 8.86, 1.78], "O20": [2.34, 4.52, 6.8], "O21": [2.38, 10.78, 9.17], "O22": [5.78, 11.08, 2.25], "O23": [1.2, 1.95, 7.47], "O24": [2.39, 10.52, 6.41], "O25": [2.11, 5.12, 4.12], "O26": [3.17, 2.58, 5.2], "O27": [5.13, 10.61, 9.2], "O28": [-0.06, 9.41, 5.87], "O29": [9.21, 3.26, 3.28], "O30": [5.82, 9.04, 0.47], "O31": [3.18, 3.31, 8.99], "O32": [11.06, 0.26, 9.34], "O34": [6.76, 7.72, 4.83], "O35": [10.47, 11.98, 1.96], "O36": [7.35, 1.35, 3.88], "O37": [3.43, 10.12, 0.96], "O38": [1.57, 2.48, 3.11], "O39": [4.08, 0.69, 0.21], "O40": [1.85, 1.45, 10.08], "O41": [7.63, 3.18, 7.14], "O42": [1.34, 0.35, 1.36], "O43": [0.07, 3.41, 5.62], "O44": [5.26, 10.43, 6.73], "O46": [8.69, 1.75, 9.6], "O47": [9.91, 10.29, 0.38], "O49": [10.92, 8.23, 1.45], "O51": [7.66, 0.2, 7.63], "O52": [9.81, 5.79, 2.08], "O53": [7.04, 6.52, 11.0], "O54": [10.61, 9.13, 8.5], "O55": [1.84, 6.94, 5.93], "O56": [1.11, 7.24, 2.94], "O57": [8.66, 1.41, 1.29], "O58": [0.77, 9.83, -0.04], "O59": [6.64, 5.57, 5.98], "O60": [-0.14, 10.48, 3.44], "O61": [10.12, 5.23, 9.26], "O62": [2.57, 8.92, 4.28], "O63": [4.99, 3.36, 7.08], "O64": [4.44, 1.86, 2.88], "O65": [0.89, 0.47, 5.26], "O66": [9.46, 7.52, 6.4], "O67": [11.26, 2.1, 0.03], "O68": [6.68, 0.67, -0.1], "O69": [10.36, 11.28, 6.7], "O70": [7.05, 4.14, 9.39], "O71": [3.54, 8.55, 7.75], "O73": [2.14, 11.51, 3.64], "O74": [10.58, 2.19, 7.72], "O75": [7.61, 9.67, 9.62], "Ta76": [7.37, 8.41, 11.05], "Ta77": [8.35, 4.47, 2.24], "Ta78": [7.29, 2.46, 0.02], "Ta79": [5.65, 6.14, 4.22], "Ta80": [9.92, 9.9, 2.41], "Ta81": [8.67, 1.75, 7.47], "Ta82": [6.65, 10.15, 7.99], "Ta83": [0.3, 2.14, 9.25], "Ta84": [7.58, 7.47, 6.5], "Ta85": [3.42, 3.21, 3.32], "Ta86": [1.41, 10.29, 4.87], "Ta87": [8.41, 5.66, 9.84], "Ta89": [10.13, 0.66, 0.04], "Ta90": [0.77, 0.82, 3.11], "Ta92": [3.16, 2.69, 7.06], "Ta93": [0.84, 5.07, 5.65], "Ta96": [8.98, 1.21, 3.27], "Ta97": [3.66, 10.75, 7.78], "Ta98": [10.16, 9.39, 6.74], "Ta99": [3.49, 2.62, 10.68], "Ta100": [5.23, 10.92, 0.59], "Ta102": [10.95, 6.93, 3.02], "Ta104": [2.13, 11.15, 0.15], "In105": [5.36, 0.16, 4.2]}}]}